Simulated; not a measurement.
{"formula": "CaAgGa4", "space_group": "Cmcm", "property": "electric field gradients and quadrupole couplings", "method": {"name": "r²SCAN", "program": "dft", "known_error": "In our tests on 74 crystals, 83 quadrupole couplings of various elements lay typically 10% from the measured ones, and within 25% four times in five, though small ones can be far off."}, "notes": ["The gradients are for atoms at rest. Vzz is the tensor's principal value of largest size. A coupling is the size of eQVzz/h, for the isotope's tabulated quadrupole moment Q (Stone, IAEA, INDC(NDS)-0833, 2021). A site's number counts its element's sites in the structure's order."], "caution": "Some of these results are doubtful; see the notes after them.", "structure": {"cell": {"a": 4.318, "b": 15.763, "c": 6.824}, "sites": [["Ca", "4c", 0, 0.3758, 0.25], ["Ag", "4c", 0, 0.727, 0.25], ["Ga", "4a", 0, 0, 0], ["Ga", "4c", 0, 0.5614, 0.25], ["Ga", "8f", 0, 0.1679, 0.0556]], "relaxed_in": "r²SCAN", "starting_structure": "a calculated one from the Alexandria database"}, "values": {"sites": {"Ca": {"Vzz_1e21_V_per_m2": 1.15, "asymmetry": 0.04, "isotope": "43Ca", "quadrupole_coupling_size_MHz": 1.14, "highest_NQR_line_MHz": 0.243}, "Ag": {"Vzz_1e21_V_per_m2": -1.57, "asymmetry": 0.05}, "Ga1": {"Vzz_1e21_V_per_m2": -6.76, "asymmetry": 0.56, "Vzz_axis": "along b (towards a neighbouring Ga)", "isotope": "69Ga", "quadrupole_coupling_size_MHz": 28.0, "highest_NQR_line_MHz": 14.7}, "Ga2": {"Vzz_1e21_V_per_m2": -4.82, "asymmetry": 0.12, "Vzz_axis": "along b (towards a neighbouring Ag)", "isotope": "69Ga", "quadrupole_coupling_size_MHz": 19.9, "highest_NQR_line_MHz": 10.0}, "Ga3": {"Vzz_1e21_V_per_m2": -4.84, "asymmetry": 0.13, "Vzz_axis": "towards a neighbouring Ga", "isotope": "69Ga", "quadrupole_coupling_size_MHz": 20.0, "highest_NQR_line_MHz": 10.0}}}, "ground_state": {"method": "r²SCAN", "program": "dft", "energy_above_hull_meV_per_atom": 90, "magnetic_order": "none"}, "notes_on_the_results": {"notes": ["By Löwdin's projections, Ga1's p orbital along the axis of Vzz holds 0.75 electrons, and the two across it 0.62 each on average; Ga2's p orbital along the axis of Vzz holds 0.76 electrons, and the two across it 0.61 each on average; Ga3's p orbital along the axis of Vzz holds 0.83 electrons, and the two across it 0.73 each on average. These counts move charge from anions to cations, so they compare only between sites with like neighbours, and to about 0.03 electron. In our tests an imbalance of under 0.2 electron followed the gradient poorly.", "At Ca and Ag, a coarser mesh of k-points may change the gradient by up to a quarter, or by 0.04 × 10²¹ V/m² where it is small."]}, "run_times": {"this_property": ["r²SCAN single point with electric field gradients, 2 runs (12 atoms): 20 s (384 k-points) and 41 s (800 k-points) on 16 vCPUs (Intel Xeon).", "r²SCAN single point (12 atoms, 384 k-points): 9 s on 16 vCPUs (AMD EPYC).", "Together these used 19 vCPU-minutes."]}}